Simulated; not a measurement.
{"formula": "Ba2AgZn3Bi4", "space_group": "P-4m2", "property": "orbital make-up of the electronic states", "method": {"name": "r²SCAN+rVV10, with Löwdin's projections of the states", "program": "our DFT code", "known_error": "In our tests on 61 crystals, our DFT code and VASP agreed within 0.05 eV on a centre and 1 point on a share nine times in ten, but another choice of orbitals often changes a share by 10 to 60% of itself, and typically moves a centre by 0.1 eV, or by 0.3 for an early metal's d and 0.7 for a metal's p."}, "notes": ["Our DFT code projects the states on free atoms' orbitals, made orthogonal by Löwdin's method, and our own script averages over energy, so counts and shares are approximate.", "A shell's centre is the mean energy of the middle 80% of its filled states, over all its element's atoms, and its marks are the means around their 10% and 90% points. Its count includes its share of the bonds, so a formally empty shell has one too.", "In our tests against measurement (in arXiv:1505.05245 and arXiv:2007.11150), r²SCAN put the d states of Zn and Cd 1.6 to 3.2 eV too high.", "Energies are from the Fermi level, and states are counted down to −12 eV, or −17 for Ba 5p, Zn 3d, Bi 6s and Bi 6p. A shell may have gaps between its marks, so its centre is a mean and needn't be a level. Weight in a distant band can pull a mark far out, and the centre too.", "Densities of states are of both spins, and are converged to about 5%, except beside narrow peaks and in dips. Those at the Fermi level are averaged over about 0.1 eV, so beside a steep edge they take in its tail.", "The rest of the states lies in shells that aren't named, such as most elements' outer s, or in no orbital, as between the atoms. Most metals' empty p shells aren't projected on, so their neighbours' counts and shares take in part of that weight.", "The empty d shell of Ba is projected on for the shares, and not for the counts.", "The d shell of Ba is wide enough to take in part of the neighbours' states, so its weight at the Fermi level can be too high.", "These states are calculated without spin–orbit coupling, which would split Ba 5p and Bi 6p."], "values": {"filled_shells": {"Ba 5p": {"electrons_per_atom": 6.0, "centre_eV": -14.54, "lower_mark_eV": -14.6, "upper_mark_eV": -14.3}, "Ag 4d": {"electrons_per_atom": 9.9, "centre_eV": -5.12, "lower_mark_eV": -5.5, "upper_mark_eV": -4.2}, "Zn 3d": {"electrons_per_atom": 10.0, "centre_eV": -7.88, "lower_mark_eV": -8.0, "upper_mark_eV": -7.7}, "Bi 6s": {"electrons_per_atom": 1.9, "centre_eV": -11.38, "lower_mark_eV": -12.3, "upper_mark_eV": -7.0}, "Bi 6p": {"electrons_per_atom": 4.3, "centre_eV": -2.93, "lower_mark_eV": -6.0, "upper_mark_eV": -1.0}}, "states_at_the_fermi_level_per_eV_per_atom": 0.3, "mean_states_per_eV_per_atom_in_ranges_from_the_fermi_level": {"−1.5 to 0 eV": 0.32, "−0.3 to 0 eV": 0.23, "0 to 0.3 eV": 0.28, "0 to 1.5 eV": 0.42}, "shares_at_the_fermi_level_percent": {"Bi 6p": 42, "Ba 5d": 16, "Bi 6s": 3, "Zn 3d": 1, "the rest": 38}, "states_at_the_fermi_level_per_eV_per_atom_of_its_element": {"Ba 5d": 0.24, "Ag 4d": 0.014, "Zn 3d": 0.006, "Bi 6s": 0.025, "Bi 6p": 0.31}}, "structure": {"cell": {"a": 5.139, "c": 10.712}, "sites": [["Ba", "2g", 0, 0.5, 0.2398], ["Ag", "1a", 0, 0, 0], ["Zn", "1b", 0.5, 0.5, 0], ["Zn", "2g", 0, 0.5, 0.6181], ["Bi", "1c", 0.5, 0.5, 0.5], ["Bi", "1d", 0, 0, 0.5], ["Bi", "2g", 0, 0.5, 0.8714]], "relaxed_in": "r²SCAN+rVV10", "starting_structure": "a calculated one from the Alexandria database"}, "ground_state": {"method": "r²SCAN+rVV10", "program": "our DFT code", "energy_above_hull_meV_per_atom": 54, "magnetic_order": "none"}, "notes_on_the_results": {"notes": ["Within 1.5 eV of the Fermi level the density of states, per eV and atom and averaged over about 0.1 eV, is highest (0.69) at +1.10 eV. Within 1.5 eV of the Fermi level it is lowest (0.19) at −0.45 eV."]}, "run_times": {"this_property": ["Our DFT code, r²SCAN+rVV10 single point with density of states, 2 runs (10 atoms, 196 k-points, 1,014-point k-mesh for the density of states): 39 to 40 s each on 16 vCPUs (AMD EPYC).", "Of these, the runs added for the analysis of the shells (methods run: r²SCAN+rVV10) used 10 vCPU-minutes.", "Of these, the runs added for the analysis of the Fermi level (methods run: r²SCAN+rVV10) used 11 vCPU-minutes.", "A calculation may also rest on runs that weren't added for it."]}}